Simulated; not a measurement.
{"formula": "Rb2PdCl4", "space_group": "P4/mmm", "property": "effective masses", "method": {"name": "r²SCAN+rVV10 without spin–orbit coupling or phonons, as the bare bands' conductivity masses, averaged over each edge's carriers at 300 K", "program": "The DFT code and BoltzTraP2 26.3.1"}, "notes": ["A carrier's mass is the harmonic mean over directions.", "The distance to the next band is the least at one k-point, among the states within 0.1 eV of the edge.", "The remaining notes are on the crystal's structure and ground state.", "In our tests on compounds of Rh, Ir, Pd, Pt or Au with oxygen or a halogen, the gap in r²SCAN+rVV10 was typically 30 to 50% narrower than HSE06's, which may itself be too wide."], "caution": "Some of these results are doubtful; see the notes after them.", "values": {"electron_mass_mₑ": 1.3, "electron_masses_by_direction_mₑ": {"in the ab plane": 0.87, "along c": 13}, "electron_density_of_states_mass_mₑ": 1.9, "effective_density_of_conduction_states_at_300_K_per_cm3": 6.7e+19, "conduction_bottom_at": "M", "distance_to_the_next_conduction_band_eV": 3.79, "hole_mass_mₑ": 6.1, "hole_masses_by_direction_mₑ": {"in the ab plane": 31, "along c": 2.3}, "hole_density_of_states_mass_mₑ": 14, "effective_density_of_valence_states_at_300_K_per_cm3": 1.4e+21, "valence_top_at": "A", "distance_to_the_next_valence_band_eV": 0.0}, "structure": {"cell": {"a": 7.179, "c": 4.258}, "sites": [["Rb", "2e", 0, 0.5, 0.5], ["Pd", "1a", 0, 0, 0], ["Cl", "4j", 0.2284, 0.2284, 0]], "relaxed_in": "r²SCAN+rVV10", "starting_structure": "a calculated one from the Materials Project"}, "ground_state": {"method": "r²SCAN+rVV10", "program": "dft", "energy_above_hull_meV_per_atom": 0, "magnetic_order": "none"}, "notes_on_the_results": {"notes": ["HSE06 puts the valence top at M, so the holes' masses may differ from these.", "With spin–orbit coupling the valence top is at M, so the holes' masses may differ from these.", "The gap of these bands, 1.85 eV, is well under HSE06's with spin–orbit coupling, 3.16, so their edges may be other states than the real ones, or have other shapes."], "on_the_method": {"known_error": "We have no test on bands as narrow as its holes', whose masses depend strongly on the functional, and whose real carriers often hop as small polarons."}}, "run_times": {"this_property": ["r²SCAN+rVV10 single point with band energies (7 atoms, 48 k-points, bands at 36 k-points): 8 s on 4 vCPUs (AMD EPYC).", "r²SCAN+rVV10 single point with band energies, 4 runs (7 atoms, 48 k-points): from 7 s (bands at 171 k-points) to 10 s (bands at 320 k-points) on 16 vCPUs, summing to 32 s.", "BoltzTraP2, band interpolation and Boltzmann transport (7 atoms, 5 bands, 422 irreducible k-points): 4 s on 4 vCPUs (Intel Xeon).", "Together these used 9.3 vCPU-minutes."]}}